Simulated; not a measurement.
{"formula": "CdRhPuO6", "space_group": "P-31c", "property": "relaxed structure and formation energy", "method": {"name": "r²SCAN+U (U = 1 eV on Pu)", "program": "dft", "known_error": "On 18 oxides and halides of Np and Pu in our tests, each left out of the fit of its elements' energies, it missed measured formation enthalpies by 0.04 eV per atom on average, but, partly against estimated enthalpies, it put some halides 0.05 to 0.27 too low."}, "notes": ["A learned potential took the relaxation's first steps, and DFT finished it. No distortion of lower symmetry was looked for, except any that an order of spins or orbitals brings, so the crystal may be unstable against one.", "The values with spin–orbit coupling rest on a further run, with no atom moved and the spins started along c. All the others leave it out.", "The hull is built from a list of measured and predicted phases of these elements, in the same method. Most of those were relaxed by a learned potential and then loosely by DFT, which in a few left the potential's cell as it was.", "The energies of the metals with a U, and of O₂, F₂ and Cl₂, each have a shift that is fitted to measured formation enthalpies.", "The density takes Pu's mass number as 244.", "The formation energy is relative to hcp Cd, fcc Rh, Pu's fitted energy and O₂'s fitted energy.", "Our list of phases has no other structure of this formula, so none was compared.", "The moments on plutonium are the spins alone, without the orbital moment, which opposes the spin and is usually as large or larger. The real moments on plutonium, and their order, may be quite different, or they may vanish.", "Plutonium has no stable isotope, so this crystal is radioactive.", "The formation energy isn't corrected for spin–orbit coupling.", "In our tests on NpO₂ and PuO₂, the gap in r²SCAN+U was 0.9 to 1.4 eV too narrow (against the measured gaps in McCleskey et al., J. Appl. Phys. 113, 013515, 2013).", "r²SCAN+U can choose the wrong magnetic order, or give one to a crystal that really has none."], "caution": "Some of these results are doubtful; see the notes after them.", "values": {"formation_energy_eV_per_atom": -1.726, "energy_above_hull_meV_per_atom": 125, "band_gap_eV": 0.72, "gap_is_direct": false, "least_direct_gap_eV": 0.85, "density_g_per_cm3": 7.92, "volume_Å3_per_atom": 12.94, "magnetic_order": "antiferromagnetic", "kind_of_order_is_decided_in_this_method": true, "net_moment_μB_per_formula_unit": 0.0, "band_gap_with_spin_orbit_eV": 0.64, "dimensions_of_bonding": 3, "is_polar": false, "nearest_neighbours_Å": {"Rh–O": 2.01, "Pu–O": 2.03, "Cd–O": 2.28}, "neighbours": {"Cd": "6 O at 2.28 Å [CdO₆ octahedron]", "Rh": "6 O at 2.01 Å [RhO₆ octahedron, angles 85 to 92°]", "Pu": "6 O at 2.03 Å [PuO₆ octahedron, angles 84 to 93°]", "O": "1 Rh at 2.01 Å, 1 Pu at 2.03 Å and 1 Cd at 2.28 Å"}, "shortest_distances_of_other_pairs_Å": {"Rh–Pu": 3.0, "Cd–Rh": 3.9, "Cd–Pu": 3.9}, "lowest_mixture_of_other_formulas": [{"formula": "PuO2", "space_group": "Fm-3m", "share_of_atoms": 0.333, "formation_energy_eV_per_atom": -3.613, "structure_is_from": "the Materials Project"}, {"formula": "RhO2", "space_group": "P4_2/mnm", "share_of_atoms": 0.333, "formation_energy_eV_per_atom": -1.055, "structure_is_from": "the Materials Project"}, {"formula": "CdO", "space_group": "Fm-3m", "share_of_atoms": 0.222, "formation_energy_eV_per_atom": -1.331, "structure_is_from": "the Materials Project"}, {"formula": "O2", "share_of_atoms": 0.111}], "energy_above_that_mixture_meV_per_atom": 125}, "structure": {"cell": {"a": 5.194, "c": 9.965}, "sites": [["Cd", "2b", 0, 0, 0], ["Rh", "2c", "1/3", "2/3", 0.25], ["Pu", "2d", "2/3", "1/3", 0.25], ["O", "12i", 0.0034, 0.3528, 0.138]], "relaxed_in": "r²SCAN+U (U = 1 eV on Pu)", "before_relaxation": {"source": "a calculated one from the Alexandria database", "space_group": "P-31c", "cell": {"a": 5.237, "c": 10.205}, "sites": [["Cd", "2b", 0, 0, 0], ["Rh", "2c", "1/3", "2/3", 0.25], ["Pu", "2d", "2/3", "1/3", 0.25], ["O", "12i", 0.0018, 0.3527, 0.1387]]}}, "notes_on_the_results": {"notes": ["Through its 6 O, Cd shares corners with 6 Rh and 6 Pu. Through its 6 O, Rh shares edges with 3 Pu, and corners with 6 Cd. Through its 6 O, Pu shares edges with 3 Rh, and corners with 6 Cd.", "Occupations of the f shells' natural orbitals, out of 1 for each spin, with U = 1 eV on Pu: Pu, majority 0.99, 0.57 × 2, 0.48, 0.25 × 3 and minority 0.33 × 2, 0.31, 0.17 × 3, 0.01. These 5f orbitals are found without spin–orbit coupling, which would mix them, so the real states are combinations of them.", "The electrons with a U may settle in several states, and this is the lowest that a search found in this cell.", "The band gap is indirect, from Γ to M. The least direct gap lies at a point near k = (0.29, 0.19, 0.28). Here k is in the reciprocal axes of the conventional cell."]}, "run_times": {"relaxation_and_ground_state": ["The learned potential PET-OMat, first guess at the structure, which DFT may not use (18 atoms): 10 s on 4 vCPUs (AMD EPYC).", "r²SCAN+U single point, 10 runs (18 atoms): from 17 s (75 k-points, light settings) to 84 s (75 k-points, spin-polarised, light settings) on 4 vCPUs (Intel Xeon), summing to 7.4 min.", "r²SCAN+U single point, 8 runs (spin-polarised): from 20 s (18 atoms, 196 k-points) to 82 s (36 atoms, 48 k-points, light settings) on 16 vCPUs (Intel Xeon), summing to 6.6 min.", "r²SCAN+U search for the lowest filling of the orbitals, 2 runs (18 atoms, 12 k-points, spin-polarised, light settings): 30 s to 3.0 min each on 4 vCPUs (Intel Xeon).", "r²SCAN+U relaxation (18 atoms, 108 k-points, spin-polarised, 4 steps): 65 s on 16 vCPUs (Intel Xeon).", "r²SCAN+U single point with band energies, 2 runs (18 atoms, 196 k-points, spin-polarised): 96 s (bands at 41 k-points) and 2.3 min (bands at 73 k-points) on 16 vCPUs (Intel Xeon).", "r²SCAN+U single point with band energies (18 atoms, 75 k-points, bands at 11 k-points, spin-polarised): 69 s on 4 vCPUs (Intel Xeon).", "r²SCAN+U+SOC single point with band energies (18 atoms, 75 k-points, bands at 11 k-points): 4.8 min on 16 vCPUs (Intel Xeon).", "Together these used 5.2 vCPU-hours."]}}